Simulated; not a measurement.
{"formula": "Y2BiSbO8", "space_group": "Cmmm", "property": "electric field gradients and quadrupole couplings", "method": {"name": "r²SCAN", "program": "dft", "known_error": "In our tests on 74 crystals, 83 quadrupole couplings of various elements lay typically 10% from the measured ones, and within 25% four times in five, though small ones can be far off."}, "notes": ["The gradients are for atoms at rest. Vzz is the tensor's principal value of largest size. A coupling is the size of eQVzz/h, for the isotope's tabulated quadrupole moment Q (Stone, IAEA, INDC(NDS)-0833, 2021, and for Bi arXiv:2503.19488). A site's number counts its element's sites in the structure's order. The gradients are calculated with harder PAW data than usual, which can change the gradients at elements other than Bi by about a tenth.", "Spin–orbit coupling is left out, which can move the gradients at and beside Bi and Sb. In our tests it moved some heavy elements' by next to nothing, and Bi's in Bi₂Se₃ by over half."], "caution": "Some of these results are doubtful; see the notes after them.", "structure": {"cell": {"a": 6.912, "b": 7.223, "c": 6.652}, "sites": [["Y", "4k", 0, 0, 0.2558], ["Bi", "2b", 0.5, 0, 0], ["Sb", "2c", 0.5, 0, 0.5], ["O", "4g", 0.206, 0, 0], ["O", "4h", 0.2182, 0, 0.5], ["O", "8n", 0, 0.3181, 0.2629]], "relaxed_in": "r²SCAN", "starting_structure": "a calculated one from the Alexandria database"}, "values": {"sites": {"Y": {"Vzz_1e21_V_per_m2": 4.18, "asymmetry": 0.16}, "Bi": {"Vzz_1e21_V_per_m2": 38.5, "asymmetry": 0.93, "Vzz_axis": "along b", "isotope": "209Bi", "quadrupole_coupling_size_MHz": 393, "highest_NQR_line_MHz": 60.6}, "Sb": {"Vzz_1e21_V_per_m2": -14.6, "asymmetry": 0.91, "isotope": "121Sb", "quadrupole_coupling_size_MHz": 192, "highest_NQR_line_MHz": 51.5}, "O1": {"Vzz_1e21_V_per_m2": 12.6, "asymmetry": 0.12, "isotope": "17O", "quadrupole_coupling_size_MHz": 7.81, "highest_NQR_line_MHz": 2.34}, "O2": {"Vzz_1e21_V_per_m2": 9.98, "asymmetry": 0.07, "isotope": "17O", "quadrupole_coupling_size_MHz": 6.18, "highest_NQR_line_MHz": 1.85}, "O3": {"Vzz_1e21_V_per_m2": 10.7, "asymmetry": 0.99, "isotope": "17O", "quadrupole_coupling_size_MHz": 6.64, "highest_NQR_line_MHz": 1.76}}}, "ground_state": {"method": "r²SCAN", "program": "dft", "energy_above_hull_meV_per_atom": 83, "magnetic_order": "none"}, "notes_on_the_results": {"notes": ["By Löwdin's projections, Bi's p orbital along the axis of Vzz holds 0.53 electrons, and the two across it 0.56 each on average. These counts move charge from anions to cations, so they compare only between sites with like neighbours, and to about 0.03 electron. In our tests an imbalance of under 0.2 electron followed the gradient poorly.", "Where the asymmetry is near 1, Vzz's sign and axis say little.", "The remaining notes are on the crystal's structure and ground state.", "At its size, the gap in r²SCAN is typically 20 to 40% too narrow, by our tests, and can be under half the real one."]}, "run_times": {"this_property": ["r²SCAN single point with electric field gradients (12 atoms, 216 k-points, 800 eV cutoff): 28 s on 4 vCPUs (AMD EPYC).", "r²SCAN single point (12 atoms, 216 k-points): 12 s on 4 vCPUs (AMD EPYC).", "Together these used 2.7 vCPU-minutes."]}}